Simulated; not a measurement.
{"formula": "TiVMn", "space_group": "Imma", "property": "orbital make-up of the electronic states", "method": {"name": "r²SCAN, with Löwdin's projections of the states", "program": "our DFT code", "known_error": "In our tests on 61 crystals, our DFT code and VASP agreed within 0.05 eV on a centre and 1 point on a share nine times in ten, but another choice of orbitals often changes a share by 10 to 60% of itself, and typically moves a centre by 0.1 eV, or by 0.3 for an early metal's d and 0.7 for a metal's p."}, "notes": ["Our DFT code projects the states on free atoms' orbitals, made orthogonal by Löwdin's method, and our own script averages over energy, so counts and shares are approximate.", "A shell's centre is the mean energy of the middle 80% of its filled states, over all its element's atoms, and its marks are the means around their 10% and 90% points. Its count includes its share of the bonds, so a formally empty shell has one too.", "Energies are from the Fermi level, and states are counted down to −12 eV, or −17 for Ti 3d and V 3d. A shell may have gaps between its marks, so its centre is a mean and needn't be a level. Weight in a distant band can pull a mark far out, and the centre too.", "Densities of states are of both spins, and are converged to about 5%, except beside narrow peaks and in dips. Those at the Fermi level are averaged over about 0.1 eV, so beside a steep edge they take in its tail.", "The rest of the states lies in shells that aren't named, such as most elements' outer s, or in no orbital, as between the atoms. Most metals' empty p shells aren't projected on, so their neighbours' counts and shares take in part of that weight.", "The remaining notes are on the crystal's structure and ground state.", "r²SCAN can give a metal moments that are too large, or that the real one lacks, and can choose the wrong order."], "structure": {"cell": {"a": 5.109, "b": 4.936, "c": 6.844}, "sites": [["Ti", "4e", 0, 0.25, 0.6224], ["V", "4a", 0, 0, 0], ["Mn", "4c", 0.25, 0.25, 0.25]], "relaxed_in": "r²SCAN", "starting_structure": "a calculated one from the Alexandria database"}, "values": {"filled_shells": {"Ti 3d": {"electrons_per_atom": 2.9, "centre_eV": -1.38, "lower_mark_eV": -3.2, "upper_mark_eV": -0.5}, "V 3d": {"electrons_per_atom": 4.0, "centre_eV": -1.73, "lower_mark_eV": -3.4, "upper_mark_eV": -0.6}, "Mn 3d": {"electrons_per_atom": 5.8, "centre_eV": -2.2, "lower_mark_eV": -3.5, "upper_mark_eV": -0.8}}, "states_at_the_fermi_level_per_eV_per_atom": 0.41, "mean_states_per_eV_per_atom_in_ranges_from_the_fermi_level": {"−1.5 to 0 eV": 1.39, "−0.3 to 0 eV": 0.44, "0 to 0.3 eV": 0.57, "0 to 1.5 eV": 1.12}, "shares_at_the_fermi_level_percent": {"V 3d": 34, "Ti 3d": 32, "Mn 3d": 18, "the rest": 16}, "states_at_the_fermi_level_per_eV_per_atom_of_its_element": {"Ti 3d": 0.4, "V 3d": 0.42, "Mn 3d": 0.22}}, "ground_state": {"method": "r²SCAN", "program": "our DFT code", "energy_above_hull_meV_per_atom": 12, "magnetic_order": "ferrimagnetic"}, "notes_on_the_results": {"notes": ["Within 1.5 eV of the Fermi level the density of states, per eV and atom and averaged over about 0.1 eV, is highest (2.02) at −0.85 eV. It stays above half of that from −1.83 to −0.38 eV, which reaches beyond those 1.5 eV. Within 1.5 eV of the Fermi level it is lowest (0.40) at −0.05 eV."]}, "run_times": {"this_property": ["Our DFT code, r²SCAN single point with density of states (6 atoms, 10×10×10 k-mesh, 19×19×19 k-mesh for the density of states, spin-polarised): 51 s on 16 vCPUs (AMD EPYC)."]}}